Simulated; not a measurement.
{"formula": "Ni2ZrSb", "space_group": "P6_3/mmc", "property": "surface energy and work function", "of": {"face": "(1 0 -1 0)", "terminations": ["2 Sb, with Ni2Zr at 1.21 Å beneath it as cut", "Ni2Zr, with Ni2Zr at 1.21 Å beneath it as cut"]}, "method": {"name": "r²SCAN on a slab", "program": "dft", "known_error": "In our r²SCAN tests, work functions were 0.2 eV too low on average and up to 0.7 (37 faces of 16 crystals), and five elements' mean surface energies within 21% of measurement; compounds' are untested."}, "notes": ["The slab has no spin, so any moment that Ni would take up at the face is left out.", "The surface stress is rough: in our test on one face of a metal, it went from 0.8 to 1.9 N/m with the mesh and the thickness.", "The cut breaks 17.2 Ni–Sb (2.55 Å), 17.2 Zr–Sb (3.19 Å), 11.5 Ni–Zr (2.74 Å) and 5.7 Ni–Ni (2.90 Å) bonds per nm², for the two new faces together.", "The slab's two sides differ, so its energy and stress are their means, and any pair of numbers is in the order of the terminations.", "The slab is bare and stoichiometric. A learned potential (PET-OMat) chose its cut and starting positions, from which r²SCAN relaxed it, with its middle held. A reconstruction may have been missed, and no other thickness was tried.", "The values leave out spin–orbit coupling."], "values": {"mean_surface_energy_J_per_m2": 1.83, "work_function_eV": [4.77, 4.11], "mean_tensile_surface_stress_averaged_over_directions_N_per_m": 2.6, "outer_atoms_move_out_from_slab_middle_A": [{"Sb": 0.04}, {"Ni": -0.13, "Zr": -0.26}]}, "structure": {"cell": {"a": 4.195, "c": 8.294}, "sites": [["Ni", "4f", "1/3", "2/3", 0.596], ["Zr", "2c", "1/3", "2/3", 0.25], ["Sb", "2a", 0, 0, 0]], "relaxed_in": "r²SCAN", "starting_structure": "a calculated one from the Open Quantum Materials Database", "slab": {"atoms": 24, "thickness_A": 10.9, "surface_cell": {"a": 4.2, "b": 8.29, "gamma": 90.0}}}, "ground_state": {"method": "r²SCAN", "program": "dft", "energy_above_hull_meV_per_atom": 30, "magnetic_order": "none"}, "notes_on_the_results": {"notes": ["Another cut of this face gives 1.75 J/m²."]}, "run_times": {"this_property": ["The learned potential PET-OMat, first guess at the structure, which DFT may not use (8 atoms): 10 s on 4 vCPUs (AMD EPYC).", "The learned potential PET-OMat, screening and relaxations of candidate slabs, 3 runs (at most 112 atoms): from 35 s (1 face) to 3.7 min (13 faces) on 16 vCPUs (AMD EPYC), summing to 5.0 min.", "r²SCAN relaxation in a fixed cell, 6 runs (cell with vacuum): from 14 s (16 atoms, 81 k-points, 5 steps) to 75 s (32 atoms, 36 k-points, 6 steps) on 16 vCPUs (AMD EPYC), summing to 4.8 min.", "r²SCAN single point, 7 runs: from 35 s (24 atoms, 91 k-points, cell with vacuum) to 73 s (32 atoms, 104 k-points, cell with vacuum) on 16 vCPUs (AMD EPYC), summing to 5.7 min.", "r²SCAN single point, 4 runs: from 14 s (8 atoms, 1,352 k-points) to 93 s (8 atoms, 1,560 k-points) on 4 vCPUs (AMD EPYC), summing to 3.3 min.", "Together these used 4.4 vCPU-hours.", "These runs were for 6 cuts of its faces together."]}}